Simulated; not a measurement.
{"material": "Hf0.25Zr0.75O2 with Ti on 6.25% of the cation sites, stress-free", "series": ["Fluorite oxides with 2 Ti on cation sites, in a cell of 32 formula units, stress-free: the host changes", "Hf0.25Zr0.75O2 with 2 X on cation sites, in a cell of 32 formula units, stress-free: the element X changes", "Hf0.25Zr0.75O2 with n Ti on cation sites, in a cell of 32 formula units, stress-free: the number n changes"], "method": "Plane-wave PAW DFT in our DFT code, with static nuclei, in a neutral periodic cell of 32 formula units, Zr23Hf7Ti2O64. Structures were searched with the learned potential PET-MAD, which also proposed the steps, and relaxed on r²SCAN+rVV10's forces at the k-point (¼, ¼, ¼). Values in r²SCAN, PBEsol and LDA are each relaxed again in that functional, on its own lattice, and HSE06's are single points on the r²SCAN+rVV10 structures. Energies, gaps and charges are taken on four k-points that include Γ, after a search for lower electronic states, which also tries spin in the main method, and in the others if the gap is narrow. A gap is between the last filled and the first empty level there, a defect's included. The smooth cutoff is centred at 570 eV, or 510 eV in HSE06. The cell's edges are free and its angles held. The polar phase's long axis is a, its polar and spacer layers alternate along b, and its polar axis is c. Space groups are those of the pure oxides. The starting state was tested for a plateau by relaxing its atoms further, towards 0.001 eV/Å, and then its cell if they moved, and any fall of over 0.5 meV per formula unit was kept. The reversed states and any minimum on a route weren't tested so. The cations are in one fixed quasi-random arrangement. Coordinations are Hoppe's effective ones, with their weighted bond lengths. The dopants' and vacancies' sites aren't searched again in the reversed state, so it can differ in energy. Uniform reversal is a climbing elastic band on which the rows of anions along c are held in step, as is the ions' net shift along a and b. The atoms are otherwise free. A barrier is its top over the starting state. That top wasn't tested for a second unstable direction, so a lower way may lie beside it. The polarisation is half the charge that a reversal moves along c, by Berry phases. Those phases, and the images' and the reversed state's energies, are at (¼, ¼, ¼). The steepest slope is the field along c at which the band's own path would run downhill throughout. Nothing is relaxed in a field, so it only estimates the intrinsic coercive field. Real films switch by nuclei and moving walls, at lower fields. The free path holds no atoms, and its barrier depends on the cell's size. It was searched with PET-MAD, on which its way between the saddles rests. The other methods have only the saddle that is highest in the main one.", "known_errors": ["The checks against measurements give mean differences, for r²SCAN+rVV10 unless another method is named. Our marks were set beforehand. A value's is in brackets, and changes between compositions or stresses have to be within 50% of their size, with 80% going the right way.", "The polarisation by the tetragonal route, against spontaneous ones inferred from Y-doped HfO2 films: 12% off on 3 values (mark 20%). This met our marks.", "That polarisation, against √3 times the remanent one of (111) HfO2 films with Ce, Y or Zr: 2.1 times as large on 5 values (mark 20%); the changes are 46% off; 2 of 2 go the right way. This missed our marks. A remanent value counts only the part of a film that is polar and switches.", "The steepest slope of a uniform reversal's energy against its polarisation, on the route where it's least, against the coercive fields along c of (111) HfO2 films with Ce, Y or Zr: 7.7 times as large on 5 values (mark 50%). This missed our marks. Films switch by nuclei and moving walls.", "Barriers have no measured values. Other dopants weren't checked, nor the effects of vacancies or strain.", "VASP's r²SCAN+rVV10 differs by 4% on 22 barriers (of 74 meV per formula unit on average).", "In undoped crystals, on 24 barriers (of 106 meV per formula unit on average), the differences from the RPA are 5% for r²SCAN+rVV10, 7% for r²SCAN, 5% for PBEsol, 9% for LDA and 12% for HSE06.", "The free path is searched twice, the second time harder, and the lower sound one is kept. ", "Our DFT code warns that the Berry phases' mesh is coarse, but 2×2×4 k-points changed 15 polarisations by 0.3% at most.", "Another quasi-random arrangement of the dopants changed 48 uniform barriers by 11% on average, and 37 meV per formula unit at most."], "doubts": ["Some of these results are doubtful; see the notes after them."], "starting_state": {"r²SCAN+rVV10": {"a_b_c_A": [5.254, 5.031, 5.059], "volume_per_cation_site_A3": 33.43, "by_element": {"Ti": {"coordination": 5.8, "bond_A": 2.01, "bader_charge_e": 2.36}, "Zr": {"coordination": 6.7, "bond_A": 2.143, "bader_charge_e": 2.69}, "Hf": {"coordination": 6.8, "bond_A": 2.13, "bader_charge_e": 2.73}, "O": {"coordination": 3.4, "bond_A": 2.129, "bader_charge_e": -1.34}}, "mean_anion_shifts_from_fluorite_A": {"tetragonal_along_a": 0.362, "polar_along_c": 0.28, "antipolar_along_c": 0.278}}, "gap_eV": {"r²SCAN+rVV10": 3.41, "HSE06": 4.68}}, "uniform_reversal": {"by the tetragonal structure": {"motion": "The threefold oxygens go back through their fluorite sites, and the same layers end polar.", "barrier_meV_per_formula_unit": {"r²SCAN+rVV10": 45.6, "r²SCAN": 43.6, "PBEsol": 44.9, "LDA": 45.1, "HSE06": 41.8}, "polarisation_uC_per_cm2": {"r²SCAN+rVV10": 53.2, "r²SCAN": 50.0, "PBEsol": 54.1, "LDA": 57.0}, "steepest_slope_as_a_field_there_and_back_MV_per_cm": {"r²SCAN+rVV10": [9.9, 11.6], "r²SCAN": [9.3, 11.4], "PBEsol": [10.0, 11.4], "LDA": [11.3, 12.0]}, "reversed_state's_energy_meV_per_formula_unit": {"r²SCAN+rVV10": 2.5, "r²SCAN": 2.8, "PBEsol": 2.3, "LDA": 2.4}, "r²SCAN+rVV10": {"tetragonal_minimum": "yes", "anions'_mean_travel_against_the_cations_A": 0.564, "effective_charge_of_an_anion_over_that_travel_e": -1.97, "images": {"charge_switched_uC_per_cm2": [0.0, 7.8, 15.1, 22.4, 30.6, 40.0, 52.1, 65.3, 77.1, 84.0, 91.3, 98.5, 106.4], "energy_meV_per_formula_unit": [0.0, 6.2, 20.2, 33.8, 39.3, 34.9, 29.4, 37.1, 45.7, 41.4, 26.9, 10.2, 2.5], "largest_force_left_eV_per_A": 0.03}}, "top": {"r²SCAN+rVV10": {"a_b_c_A": [5.236, 5.066, 5.069], "volume_per_cation_site_A3": 33.61, "by_element": {"Ti": {"coordination": 4.4, "bond_A": 1.921, "bader_charge_e": 2.34}, "Zr": {"coordination": 6.3, "bond_A": 2.133, "bader_charge_e": 2.69}, "Hf": {"coordination": 6.3, "bond_A": 2.12, "bader_charge_e": 2.73}, "O": {"coordination": 3.1, "bond_A": 2.114, "bader_charge_e": -1.34}}, "mean_anion_shifts_from_fluorite_A": {"tetragonal_along_a": 0.321, "polar_along_c": -0.123, "antipolar_along_c": -0.09}}, "gap_eV": {"r²SCAN+rVV10": 3.58, "HSE06": 4.85}}}, "with the layers changing roles": {"motion": "The spacer layers turn polar as the polar ones turn into spacers. Halfway is the Pbcn structure, or the tetragonal one where the antipolar shift vanishes.", "barrier_meV_per_formula_unit": {"r²SCAN+rVV10": 78.4, "r²SCAN": 50.5, "PBEsol": 80.1, "HSE06": 33.7}, "HSE06_along_the_band": {"about": "The r²SCAN+rVV10 top is image 8, where the start is 0. HSE06 was run on each inner image whose r²SCAN+rVV10 energy over the start is positive and exceeds 80% of HSE06's at that top, and its highest counts as its top. Its own path wasn't relaxed.", "energy_by_image_meV_per_formula_unit": {"2": 19.5, "3": 33.1, "4": 27.1, "5": 16.9, "6": 9.1, "7": 16.6, "8": 27.3, "9": 33.7, "10": 20.2}}, "another_way": "In r²SCAN+rVV10 this band keeps an antipolar shift halfway, as the Pbcn structure does. A second band to the same state, begun by the tetragonal structure, has a barrier of 45.4 meV per formula unit. So this route's other values aren't for the lowest way to that state.", "polarisation_uC_per_cm2": {"r²SCAN+rVV10": 52.9, "r²SCAN": 49.4, "PBEsol": 53.8, "LDA": 56.8}, "steepest_slope_as_a_field_there_and_back_MV_per_cm": {"r²SCAN+rVV10": [13.2, 13.4], "r²SCAN": [9.9, 10.2], "PBEsol": [13.3, 13.5]}, "reversed_state's_energy_meV_per_formula_unit": {"r²SCAN+rVV10": 0.6, "r²SCAN": 0.5, "PBEsol": 0.4, "LDA": 0.5}, "no_field": "In LDA the band takes another way, or is too irregular for one.", "antipolar_shift_near_halfway_A": {"r²SCAN+rVV10": 0.37, "r²SCAN": 0.38, "PBEsol": 0.37, "LDA": 0.01}, "r²SCAN+rVV10": {"anions'_mean_travel_against_the_cations_A": 0.561, "effective_charge_of_an_anion_over_that_travel_e": -1.97, "images": {"charge_switched_uC_per_cm2": [0.0, 10.3, 21.8, 33.1, 45.0, 49.2, 52.5, 56.4, 61.0, 72.3, 83.6, 95.2, 105.7], "energy_meV_per_formula_unit": [0.0, 10.9, 39.1, 67.0, 78.5, 76.9, 75.6, 76.8, 78.6, 68.4, 40.4, 11.4, 0.6], "largest_force_left_eV_per_A": 0.03}}, "top": {"r²SCAN+rVV10": {"a_b_c_A": [5.559, 5.002, 5.138], "volume_per_cation_site_A3": 35.71, "by_element": {"Ti": {"coordination": 5.5, "bond_A": 1.962, "bader_charge_e": 2.38}, "Zr": {"coordination": 5.7, "bond_A": 2.095, "bader_charge_e": 2.7}, "Hf": {"coordination": 5.8, "bond_A": 2.08, "bader_charge_e": 2.73}, "O": {"coordination": 2.8, "bond_A": 2.081, "bader_charge_e": -1.34}}, "mean_anion_shifts_from_fluorite_A": {"tetragonal_along_a": 0.507, "polar_along_c": -0.048, "antipolar_along_c": 0.319}}, "gap_eV": {"r²SCAN+rVV10": 3.89, "HSE06": 5.18}}}, "across the cation planes": {"motion": "The threefold oxygens go on through a plane of cations, by the Pbcm structure. That moves charge the opposite way to the other two routes.", "barrier_meV_per_formula_unit": {"r²SCAN+rVV10": 125.9, "r²SCAN": 139.4, "PBEsol": 129.4, "LDA": 125.5, "HSE06": 157.8}, "polarisation_uC_per_cm2": {"r²SCAN+rVV10": 68.4, "r²SCAN": 70.8, "PBEsol": 67.9, "LDA": 66.9}, "steepest_slope_as_a_field_there_and_back_MV_per_cm": {"r²SCAN+rVV10": [13.5, 13.5], "r²SCAN": [14.2, 14.2], "PBEsol": [14.2, 14.2], "LDA": [14.6, 14.6]}, "reversed_state's_energy_meV_per_formula_unit": {"r²SCAN+rVV10": 0.3, "r²SCAN": 0.4, "PBEsol": 0.3, "LDA": 0.3}, "r²SCAN+rVV10": {"anions'_mean_travel_against_the_cations_A": 0.704, "effective_charge_of_an_anion_over_that_travel_e": -2.03, "images": {"charge_switched_uC_per_cm2": [0.0, 9.2, 20.4, 34.4, 50.8, 68.4, 86.0, 102.3, 116.4, 127.6, 136.8], "energy_meV_per_formula_unit": [0.0, 8.2, 34.5, 73.7, 110.2, 125.9, 110.3, 73.8, 34.7, 8.4, 0.3], "largest_force_left_eV_per_A": 0.03}}, "top": {"r²SCAN+rVV10": {"a_b_c_A": [5.27, 4.974, 4.975], "volume_per_cation_site_A3": 32.6, "by_element": {"Ti": {"coordination": 5.5, "bond_A": 1.979, "bader_charge_e": 2.34}, "Zr": {"coordination": 6.2, "bond_A": 2.128, "bader_charge_e": 2.68}, "Hf": {"coordination": 6.1, "bond_A": 2.111, "bader_charge_e": 2.72}, "O": {"coordination": 3.0, "bond_A": 2.099, "bader_charge_e": -1.33}}, "mean_anion_shifts_from_fluorite_A": {"tetragonal_along_a": 0.367, "polar_along_c": 0.622, "antipolar_along_c": 0.622}}, "gap_eV": {"r²SCAN+rVV10": 3.56, "HSE06": 4.76}}}}, "easiest_uniform_route": {"r²SCAN+rVV10": "with the layers changing roles or by the tetragonal structure (within 2 meV)", "note": "r²SCAN+rVV10 counts the second band with the layers changing roles. The other methods have only the first bands."}, "lowest_free_path_found": {"search": "PET-MAD relaxed 14 paths, towards 3 reversed states. The one that was kept, by its r²SCAN+rVV10 top, began as the route with the layers changing roles, taken as a moving front. It has 2 high summits in PET-MAD, of which r²SCAN+rVV10 refined 2. No path began from the second, lower band with the layers changing roles, which might have led to a lower one.", "barrier_meV_per_formula_unit": {"r²SCAN+rVV10": 36.0, "r²SCAN": 33.2, "PBEsol": 36.7, "LDA": 37.1, "HSE06": 31.3}, "r²SCAN+rVV10": {"barrier_eV_per_cell": 1.15, "barrier_over_the_lowest_uniform_one": 0.79, "rows_of_oxygen_at_the_top": {"under a fifth of the way": 2, "on their way": 7, "over four fifths of the way": 7}}, "top": {"r²SCAN+rVV10": {"a_b_c_A": [5.241, 5.06, 5.074], "volume_per_cation_site_A3": 33.64, "by_element": {"Ti": {"coordination": 4.7, "bond_A": 1.924, "bader_charge_e": 2.35}, "Zr": {"coordination": 6.3, "bond_A": 2.136, "bader_charge_e": 2.7}, "Hf": {"coordination": 6.2, "bond_A": 2.115, "bader_charge_e": 2.73}, "O": {"coordination": 3.1, "bond_A": 2.115, "bader_charge_e": -1.34}}, "mean_anion_shifts_from_fluorite_A": {"tetragonal_along_a": 0.323, "polar_along_c": -0.101, "antipolar_along_c": 0.101}}, "gap_eV": {"r²SCAN+rVV10": 3.72, "HSE06": 5.01}}}, "changes": {"from": "Hf0.25Zr0.75O2, stress-free", "the barrier to uniform reversal by the tetragonal structure, in meV per formula unit": {"r²SCAN+rVV10": -6.0, "r²SCAN": -6.9, "PBEsol": -5.0, "LDA": -2.2, "HSE06": -8.0, "methods_agree_on_the_sign": "yes"}, "the barrier to uniform reversal with the layers changing roles, in meV per formula unit": {"r²SCAN+rVV10": -24.3, "r²SCAN": -23.4, "PBEsol": -22.0, "HSE06": -22.5, "methods_agree_on_the_sign": "yes among these, but there is no value in LDA", "note": "The other case's record lists a doubt on this."}, "the barrier to uniform reversal across the cation planes, in meV per formula unit": {"r²SCAN+rVV10": -12.7, "r²SCAN": -12.6, "PBEsol": -14.2, "LDA": -14.0, "HSE06": -14.8, "methods_agree_on_the_sign": "yes"}, "the barrier on the lowest free path found, in meV per formula unit": {"r²SCAN+rVV10": -15.1, "r²SCAN": -16.9, "PBEsol": -12.6, "LDA": -8.6, "HSE06": -18.1, "methods_agree_on_the_sign": "yes", "note": "The two paths lead to different reversed states, by different routes, which the methods can rank differently. The two paths differ in kind, as only one has its rows in step at its top."}, "the polarisation that reverses by the tetragonal structure, in μC/cm²": {"r²SCAN+rVV10": -0.5, "r²SCAN": -1.8, "PBEsol": -0.3, "LDA": 0.5, "methods_agree_on_the_sign": "no"}, "the polarisation that reverses across the cation planes, in μC/cm²": {"r²SCAN+rVV10": 1.5, "r²SCAN": 2.6, "PBEsol": 1.3, "LDA": 0.5, "methods_agree_on_the_sign": "yes"}}, "r²SCAN+rVV10_structure_at_the_top_by_the_tetragonal_structure": {"cell_A": [[10.472, 0.0, 0.0], [0.0, 10.132, 0.0], [0.0, 0.0, 10.138]], "fractional_positions": {"Ti": "0.9978 0.9999 0.0288; 0.2567 0.5034 0.2789", "Zr": "0.9975 0.0054 0.5232; 0.0003 0.2451 0.2666; 0.9925 0.4997 0.0255; 0.9931 0.5042 0.5252; 0.0021 0.7509 0.2745; 0.0092 0.7511 0.7792; 0.2580 0.0085 0.2776; 0.2574 0.0016 0.7766; 0.2467 0.2512 0.0318; 0.2442 0.2545 0.5252; 0.2522 0.5014 0.7781; 0.2466 0.7435 0.0282; 0.4909 0.0060 0.0283; 0.4915 0.0028 0.5293; 0.4931 0.5015 0.5256; 0.5063 0.7469 0.2766; 0.5068 0.7462 0.7733; 0.7539 0.9976 0.2738; 0.7441 0.2445 0.5263; 0.7569 0.5017 0.2760; 0.7594 0.5058 0.7753; 0.7438 0.7480 0.0270; 0.7469 0.7505 0.5296", "Hf": "0.0087 0.2414 0.7798; 0.2397 0.7471 0.5227; 0.5099 0.2486 0.2813; 0.5052 0.2495 0.7785; 0.4937 0.5065 0.0265; 0.7593 0.0071 0.7783; 0.7383 0.2454 0.0229", "O": "0.1474 0.1184 0.1506; 0.1033 0.1318 0.4005; 0.1483 0.1220 0.6520; 0.0964 0.1045 0.9049; 0.0863 0.3570 0.1235; 0.1646 0.3833 0.3783; 0.0875 0.3631 0.6308; 0.1612 0.3527 0.8776; 0.1540 0.6164 0.1640; 0.0950 0.6355 0.4107; 0.1477 0.6211 0.6545; 0.1051 0.6150 0.9065; 0.0844 0.8639 0.1165; 0.1568 0.8720 0.3776; 0.0896 0.8631 0.6265; 0.1719 0.8486 0.8689; 0.3973 0.1417 0.1521; 0.3543 0.1320 0.4036; 0.3977 0.1342 0.6533; 0.3506 0.1298 0.9037; 0.3312 0.4035 0.1410; 0.4083 0.3821 0.3870; 0.3404 0.3881 0.6387; 0.4081 0.3810 0.8933; 0.4023 0.6455 0.1370; 0.3439 0.6270 0.3877; 0.3954 0.6378 0.6386; 0.3549 0.6296 0.8938; 0.3353 0.8961 0.1276; 0.4087 0.8841 0.3822; 0.3374 0.8901 0.6276; 0.4173 0.8884 0.8798; 0.6474 0.1189 0.1491; 0.6025 0.1152 0.3994; 0.6480 0.1155 0.6504; 0.6019 0.1191 0.8993; 0.5839 0.3612 0.1287; 0.6616 0.3590 0.3780; 0.5857 0.3583 0.6288; 0.6611 0.3633 0.8783; 0.6479 0.6153 0.1454; 0.5995 0.6133 0.3946; 0.6469 0.6171 0.6463; 0.6037 0.6169 0.8967; 0.5910 0.8663 0.1333; 0.6603 0.8595 0.3815; 0.5900 0.8614 0.6295; 0.6678 0.8631 0.8794; 0.9010 0.1195 0.1355; 0.8518 0.1343 0.3885; 0.8988 0.1364 0.6419; 0.8497 0.1480 0.8871; 0.8385 0.3772 0.1313; 0.9145 0.3899 0.3760; 0.8334 0.3935 0.6232; 0.9154 0.3956 0.8719; 0.8986 0.6244 0.1514; 0.8489 0.6330 0.3985; 0.8984 0.6346 0.6505; 0.8559 0.6398 0.8988; 0.8439 0.8763 0.1402; 0.9071 0.8868 0.3880; 0.8430 0.8880 0.6404; 0.9210 0.9017 0.8905"}}, "notes_on_the_results": {"doubts": ["In LDA the band with the layers changing roles settled on another way than in r²SCAN+rVV10, so its top (45.5 meV per formula unit) isn't counted as this route's barrier.", "The free path's top lies at 1.77 eV a cell in PET-MAD and 1.15 in r²SCAN+rVV10, where an atom has moved 0.54 Å from the path. So the search is a poor guide here, and it wasn't tested that this saddle still joins the two states."]}, "run_times": ["tighter r²SCAN+rVV10 relaxations of the phases in our DFT code, 14 runs (96 atoms): 47 to 102 s each on 8 vCPUs (AMD EPYC 9755, Intel Xeon 6975P-C).", "one route's r²SCAN+rVV10 relaxations and elastic bands in our DFT code, with starts and steps from PET-MAD, 4 runs (96 atoms): 608 to 914 s each on 8 vCPUs (AMD EPYC 9755, Intel Xeon 6975P-C).", "a search for paths with PET-MAD, and its r²SCAN+rVV10 saddles in our DFT code, 2 runs (96 atoms): 1,338 to 1,742 s each on 16 vCPUs (AMD EPYC 9755).", "r²SCAN+rVV10 single points in our DFT code, with a search for lower electronic states and Bader charges (96 atoms): 2,106 s on 8 vCPUs (AMD EPYC 9755).", "the phases, bands and saddle relaxed again in r²SCAN, in our DFT code, with steps from PET-MAD (96 atoms): 2,276 s on 8 vCPUs (AMD EPYC 9755).", "tighter r²SCAN relaxations of the phases in our DFT code (96 atoms): 246 s on 8 vCPUs (AMD EPYC 9755).", "r²SCAN single points in our DFT code, with a search for lower electronic states (96 atoms): 669 s on 8 vCPUs (AMD EPYC 9755).", "the phases, bands and saddle relaxed again in PBEsol, in our DFT code, with steps from PET-MAD (96 atoms): 1,359 s on 8 vCPUs (AMD EPYC 9755).", "tighter PBEsol relaxations of the phases in our DFT code (96 atoms): 149 s on 8 vCPUs (AMD EPYC 9755).", "PBEsol single points in our DFT code, with a search for lower electronic states (96 atoms): 192 s on 8 vCPUs (AMD EPYC 9755).", "the phases, bands and saddle relaxed again in LDA, in our DFT code, with steps from PET-MAD (96 atoms): 1,913 s on 8 vCPUs (AMD EPYC 9755).", "tighter LDA relaxations of the phases in our DFT code (96 atoms): 166 s on 8 vCPUs (AMD EPYC 9755).", "LDA single points in our DFT code, with a search for lower electronic states (96 atoms): 177 s on 8 vCPUs (AMD EPYC 9755).", "HSE06 single points in our DFT code, with a search for lower electronic states, 2 runs (96 atoms): 62 to 81 s each on one H100.", "r²SCAN+rVV10 single points in our DFT code, with a search for lower electronic states and Berry phases (96 atoms): 2,045 s on 8 vCPUs (AMD EPYC 9755).", "r²SCAN single points in our DFT code, with a search for lower electronic states and Berry phases (96 atoms): 2,209 s on 8 vCPUs (AMD EPYC 9755).", "PBEsol single points in our DFT code, with a search for lower electronic states and Berry phases (96 atoms): 433 s on 8 vCPUs (AMD EPYC 9755).", "LDA single points in our DFT code, with a search for lower electronic states and Berry phases (96 atoms): 495 s on 8 vCPUs (AMD EPYC 9755).", "r²SCAN+rVV10 single points in our DFT code, with a search for lower electronic states, 3 runs (96 atoms): 197 to 314 s each on 8 vCPUs (AMD EPYC 9755)."]}